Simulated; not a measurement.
{"formula": "CoSe2", "space_group": "Pa-3", "property": "sound speeds, the Debye temperature, and rough estimates of the thermal conductivity", "method": {"name": "Christoffel's equation for sound, starting from the crystal as relaxed in optB86b-vdW", "program": "VASP 6.6.1", "run_in": "optB86b-vdW", "by_quantity": ["Debye temperature, longitudinal speed of sound, transverse speed of sound: optB86b-vdW, from the elastic constants"], "in_general": "The elastic constants, from strained cells in the ground state's own method, give the speeds and the Debye temperature. Cahill's model gives the conductivity of a glass, and Slack's formula a rough one for the crystal, with no scattering calculated and the anharmonicity guessed from Poisson's ratio. In our test on 51 measured crystals, with r²SCAN's elastic constants, Slack's was typically off by a factor of 2.6, either way. The ground state's own program gives the stresses. Our own scripts fit the elastic constants to them, and apply the published formulas.", "caveats": ["The ground state's runs didn't search the filling of the open d or f shell, so a state of lower energy, perhaps with a gap, may have been missed."]}, "caution": "Some of these results are doubtful; see the notes after them.", "values": {"longitudinal_sound_speed_of_a_polycrystal_in_km/s": 5.16, "shear_sound_speed_of_a_polycrystal_in_km/s": 3.11, "Debye_mean_of_the_sound_speeds_in_km/s": 3.43, "highest_sound_speed_in_any_direction_in_km/s": 5.45, "lowest_sound_speed_in_any_direction_in_km/s": 2.9, "acoustic_impedance_of_a_polycrystal_in_MRayl": 38.1, "Debye_temperature_from_the_elastic_constants_in_K": 403, "least_lattice_thermal_conductivity_at_300_K_by_Cahill's_model_in_W/(m_K)": 0.89, "lattice_thermal_conductivity_at_300_K_by_Slack's_formula_in_W/(m_K)": null}, "structure": {"cell": {"a": 5.802}, "sites": [["Co", "4a", 0, 0, 0], ["Se", "8c", 0.3715, 0.3715, 0.3715]], "relaxed_in": "optB86b-vdW", "starting_structure": "a measured one from the Crystallography Open Database"}, "notes_on_the_results": {"notes": ["Sound, from the elastic constants by VASP's optB86b-vdW: in a polycrystal 5.16 km/s lengthwise and 3.11 in shear, from a bulk modulus of 102 GPa, a shear modulus of 71.3 GPa and a density of 7.38 g/cm³. Its acoustic impedance is 38.1 MRayl.", "The three waves' speeds in km/s are 5.45, 2.90 and 2.90 along a. Over all directions they range from 2.90 to 5.45.", "Debye temperature: 403 K, from a mean speed of 3.43 km/s, which is over the single crystal's directions and weights the slowest waves most.", "Cahill's model gives 0.89 W/(m K) at 300 K for the conductivity that its lattice would have as a glass, which is roughly the least that it could have.", "In optB86b-vdW it is a metal, whose electrons carry and scatter heat, so Slack's estimate is left out.", "The constants are rough, as the moments change abruptly under strain."], "on_the_method": {"caveats": ["The constants are rough, as the moments change abruptly under strain."]}}, "run_times": {"this_calculation": ["The learned potential PET-OMat, finite-difference Hessian to precondition DFT's relaxation, 3 runs (12 atoms): 8 to 10 s each on 4 vCPUs (AMD EPYC), summing to 27 s.", "VASP, optB86b-vdW relaxation in a fixed cell for the elastic constants, 3 runs (12 atoms, 10×10×10 k-mesh, spin-polarised, 3 steps): 25 min to 1.7 h each on 16 vCPUs, summing to 3.1 h.", "Together these used 49 vCPU-hours."]}}